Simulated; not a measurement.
{"formula": "RaFeAsO", "space_group": "P4/nmm", "property": "plasma frequency and Fermi velocity", "method": {"name": "r²SCAN", "program": "The DFT code and BoltzTraP2 26.3.1", "known_error": "In our tests on 28 metals, its plasma frequencies missed the measured ones by 13% in the median and were mostly too high, most of all in the magnets Fe and FeSn, at 1.7 and 2.6 times the measured."}, "notes": ["BoltzTraP2 interpolated the bands from 276 irreducible k-points. The sums over the Fermi surface are at 300 K, without spin–orbit coupling. The plasma frequency is Drude's, unscreened. All electrons are taken to have one mean free path λ, which isn't calculated. Correlations that make electrons heavier are left out.", "These are the figures of the magnetic order that is given, and can change much with that order.", "The remaining notes are on the crystal's structure and ground state.", "Nearly all the compounds of Ra from which the hull is built are copies of like elements' compounds, so a missing competing phase is likelier than usual.", "In square sheets of Fe in tetrahedra, r²SCAN gives moments that are too large, and often a gap. Real crystals with such sheets are mostly metals, with smaller moments or, as in FeSe and LiFeAs, no magnetic order.", "r²SCAN can give a metal moments that are too large, or that the real one lacks, and can choose the wrong order."], "caution": "Some of these results are doubtful; see the notes after them.", "structure": {"origin_choice": 2, "cell": {"a": 4.207, "c": 10.771}, "sites": [["Ra", "2c", 0.25, 0.25, 0.3652], ["Fe", "2a", 0.75, 0.25, 0], ["As", "2c", 0.25, 0.25, 0.8849], ["O", "2b", 0.75, 0.25, 0.5]], "relaxed_in": "r²SCAN", "starting_structure": "a guess, made by putting other elements into another crystal's structure, with its cell estimated from like compounds, by learned potentials and a fit to DFT's volumes"}, "values": {"plasma_frequency_eV": 1.72, "rms_fermi_velocity_1e5_m_per_s": 1.93, "resistivity_times_mean_free_path_1e-16_ohm_m2": 36.8, "lowest_plasma_frequency_eV": 0.17, "highest_plasma_frequency_eV": 2.1, "resistivity_times_mean_free_path_along_best_axis_1e-16_ohm_m2": 24.7, "resistivity_times_mean_free_path_along_worst_axis_1e-16_ohm_m2": null, "spin_polarisation_of_current_percent": -10}, "ground_state": {"method": "r²SCAN", "program": "dft", "energy_above_hull_meV_per_atom": 283, "magnetic_order": "ferrimagnetic"}, "notes_on_the_results": {"notes": ["The plasma frequency is 2.10 eV in the ab plane and 0.17 along c, with a root mean square of 1.72.", "The resistivity times λ is 24.7 × 10⁻¹⁶ Ω m² in the ab plane and 2400 along c, with a harmonic mean of 36.8. A product of over 999 isn't given as a value, since it is only rough, and the k-mesh's noise can make it far too low.", "The mean plasma frequency is 1.16 eV for the majority spin and 1.27 eV for the minority spin, which add in squares. In these sums the two spins have 0.10 and 0.62 states per eV and atom, with root-mean-square velocities of 3.42 and 1.54 × 10⁵ m/s. With one relaxation time, the current's spin polarisation is 10%, in favour of the minority spin.", "A plasma frequency under 0.2 eV may be mostly the k-mesh's noise."]}, "run_times": {"this_property": ["r²SCAN single point with band energies, 5 runs (8 atoms, 432 k-points, spin-polarised): from 3.6 min (bands at 50 k-points) to 12 min (bands at 320 k-points) on 4 vCPUs (Intel Xeon), summing to 40 min.", "BoltzTraP2, band interpolation and Boltzmann transport, 3 runs (8 atoms, 11 bands): from 3 s (50 irreducible k-points) to 4 s (276 irreducible k-points) on 4 vCPUs, summing to 11 s.", "Together these used 2.7 vCPU-hours."]}}